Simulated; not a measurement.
{"formula": "Sc4HfN5", "space_group": "Immm", "property": "vacancy", "of": {"defect": "Hf vacancy", "charge": 0}, "method": {"name": "r²SCAN supercell, relaxed in a fixed cell", "program": "dft", "known_error": "In 25 pure metals the vacancy's energy was 0.3 eV from the measured one on average and up to 1.1 eV off; no alloy or metallic compound was checked, and of magnetic compounds only two oxides, whose O vacancies were 0.3 and 0.9 eV too high."}, "notes": ["It is in a supercell of 60 atoms that repeats every 9.5 Å.", "In the compound the chemical potential of Hf is at most its element's, and wherever it is lower, the vacancy costs less by as much.", "The values leave out spin–orbit coupling."], "caution": "Some of these results are doubtful; see the notes after them.", "structure": {"cell": {"a": 3.184, "b": 4.491, "c": 15.931}, "sites": [["Sc", "4i", 0, 0, 0.2014], ["Sc", "4i", 0, 0, 0.3979], ["Hf", "2a", 0, 0, 0], ["N", "2d", 0.5, 0, 0.5], ["N", "4j", 0.5, 0, 0.0974], ["N", "4j", 0.5, 0, 0.2998]], "relaxed_in": "r²SCAN", "starting_structure": "a calculated one from the Alexandria database"}, "values": {"formation_energy_with_its_atom_put_in_its_element_eV": 4.9, "the_same_with_no_atom_moved_eV": 7.49, "element_as": "hcp Hf (space group P6_3/mmc)", "change_of_net_moment_muB": 0.0}, "ground_state": {"method": "r²SCAN", "program": "dft", "energy_above_hull_meV_per_atom": 6, "magnetic_order": "none"}, "notes_on_the_results": {"notes": ["The energy with no atom moved is rough, since it adds the gain by relaxing as found on the relaxation's coarser k-points.", "Relaxing moves the nearest atoms: 6 N by 0.17 Å outwards.", "The defect shifts the Fermi level of so small a cell, so the energy can lie 0.5 eV above a lone defect's.", "The final run's finer k-points raised the vacancy's energy by 0.23 eV, which is included. A learned potential (PET-OMat) gave DFT its first guess, and found no other low minimum by pushing the atoms around this vacancy."]}, "run_times": {"this_property": ["The learned potential PET-OMat, relaxations of a supercell with a vacancy (59 atoms, 1 defect position): 23 s on 16 vCPUs (AMD EPYC).", "r²SCAN relaxation in a fixed cell, 2 runs (3×3×3 k-mesh, 4 steps): 27 s (59 atoms) and 27 s (60 atoms) on 16 vCPUs (AMD EPYC).", "r²SCAN single point, 5 runs: from 19 s (59 atoms, 3×3×3 k-mesh) to 2.9 min (59 atoms, 216 k-points) on 16 vCPUs (AMD EPYC), summing to 4.8 min.", "r²SCAN single point (10 atoms, 162 k-points): 12 s on 4 vCPUs (AMD EPYC).", "Together these used 98 vCPU-minutes.", "Its runs, timed or not, include those on the perfect crystal, but not any shared ones behind its element's energy."]}}